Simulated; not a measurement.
{"formula": "Ho6MnTe2", "space_group": "P-62m", "property": "relaxed structure and formation energy", "method": {"name": "r²SCAN+rVV10", "program": "our DFT code", "known_error": "On compounds with a large volume per atom in our tests, it missed measured formation enthalpies by 0.06 eV per atom and volumes by 1.7% on average. Its competing phases and elements may have used any of our builds. Put on one zero, their energies agreed within 0.13 meV per atom in nine of ten, but about one magnetic run in fifty ended in another state."}, "notes": ["A learned potential took the relaxation's first steps, and DFT finished it. No distortion of lower symmetry was looked for, except any that an order of spins or orbitals brings, so the crystal may be unstable against one.", "The values with spin–orbit coupling rest on a further run, with no atom moved and the spins started along c. All the others leave it out. The coupling's change in the states at the Fermi level is from a coarse mesh of k-points, which in our tests left it up to 0.06 per eV per atom off.", "The hull is built from a list of measured and predicted phases of these elements, in the same method. Most of those were relaxed by a learned potential and then loosely by DFT, which in a few left the potential's cell as it was.", "The states at the Fermi level are averaged over about 0.1 eV.", "A label such as Ho1 counts that element's sites, in the structure's order.", "Our list of phases has no other structure of this formula, so none was compared.", "Ho is calculated as trivalent, with its 4f electrons held in the core, so their moment and levels are left out. Its PAW file is pslibrary's, regenerated with an added f projector that was set by agreement with VASP.", "Its values with spin–orbit coupling are our DFT code's without it, plus the changes that VASP finds in r²SCAN, since our DFT code can't add it with our PAW files that hold 4f electrons in the core.", "r²SCAN+rVV10 can give a metal moments that are too large, or that the real one lacks, and can choose the wrong order."], "structure": {"cell": {"a": 8.173, "c": 4.1}, "sites": [["Ho", "3f", 0.3966, 0, 0], ["Ho", "3g", 0.7599, 0, 0.5], ["Mn", "1a", 0, 0, 0], ["Te", "2d", "1/3", "2/3", 0.5]], "relaxed_in": "r²SCAN+rVV10", "before_relaxation": {"source": "a calculated one from the Materials Project", "space_group": "P-62m", "cell": {"a": 8.215, "c": 4.14}, "sites": [["Ho", "3f", 0.3949, 0, 0], ["Ho", "3g", 0.7601, 0, 0.5], ["Mn", "1a", 0, 0, 0], ["Te", "2d", "1/3", "2/3", 0.5]]}}, "values": {"formation_energy_eV_per_atom": -0.722, "energy_above_hull_meV_per_atom": 0, "band_gap_eV": 0.0, "states_at_fermi_level_per_eV_per_atom": 0.48, "unenhanced_sommerfeld_coefficient_mJ_per_K2_per_mol_of_atoms": 1.13, "density_g_per_cm3": 9.1, "volume_Å3_per_atom": 26.35, "magnetic_order_without_4f_moments": "ferrimagnetic", "kind_of_order_is_decided_in_this_method": true, "net_moment_without_4f_moments_μB_per_formula_unit": 0.78, "formation_energy_with_spin_orbit_eV_per_atom": -0.718, "band_gap_with_spin_orbit_eV": 0.0, "states_at_fermi_level_with_spin_orbit_per_eV_per_atom": 0.57, "dimensions_of_bonding": 3, "is_polar": false, "nearest_neighbours_Å": {"Ho–Mn": 2.84, "Ho–Te": 3.17}, "neighbours": {"Ho1": "4 Te at 3.24 Å, 1 Mn at 3.24 Å and 6 Ho (4 at 3.49 and 2 at 3.61 Å)", "Ho2": "2 Mn at 2.84 Å (93° apart), 2 Te at 3.17 Å and 8 Ho (2 at 3.40, 4 at 3.49 and 2 at 3.61 Å)", "Mn": "9 Ho (6 at 2.84 and 3 at 3.24 Å) [tricapped trigonal prism]", "Te": "9 Ho (3 at 3.17 and 6 at 3.24 Å)"}, "lowest_mixture_of_other_formulas": [{"formula": "Ho8Te3", "space_group": "C2/m", "share_of_atoms": 0.815, "formation_energy_eV_per_atom": -0.852, "structure_is_by_analogy": true}, {"formula": "HoMn2", "space_group": "Fd-3m", "share_of_atoms": 0.167, "formation_energy_eV_per_atom": -0.104, "structure_is_from": "the Materials Project"}, {"formula": "Ho", "share_of_atoms": 0.018}], "energy_above_that_mixture_meV_per_atom": -10}, "notes_on_the_results": {"notes": ["Through its 4 Te, Ho1 shares edges with 8 Ho, and corners with 16 Ho (Ho–Te–Ho 66 to 141°). Through its 2 Te, Ho2 shares edges with 2 Ho, and corners with 12 Ho (Ho–Te–Ho 66 to 141°). That count leaves out Mn.", "The formation energy is relative to hcp Ho (with weak ferromagnetic 5d moments in r²SCAN+rVV10; another order or stacking of that metal may lie slightly lower), antiferromagnetic δ-Mn (lower in r²SCAN+rVV10 than its usual form) and trigonal Te.", "The relaxed crystal is itself among the listed phases, one from the Materials Project, and the Materials Project or the COD lists a sample in its space group.", "Formation energies here have false steps from one lanthanide to the next. The energy above the hull mostly cancels these steps. These calculations overstate the lanthanides' contraction."]}, "run_times": {"relaxation_and_ground_state": ["The learned potential PET-OMat, first guess at the structure, which DFT may not use (9 atoms): 7 s on 4 vCPUs (Intel Xeon).", "Our DFT code, r²SCAN+rVV10 single point, 2 runs (9 atoms, spin-polarised): 20 s (54 k-points) and 26 s (250 k-points, light settings) on 4 vCPUs (AMD EPYC).", "Our DFT code, r²SCAN+rVV10 single point, 9 runs (spin-polarised): from 11 s (9 atoms, 360 k-points, light settings) to 2.3 min (36 atoms, 100 k-points) on 16 vCPUs (AMD EPYC), summing to 7.9 min.", "Our DFT code, r²SCAN+rVV10 relaxation, 3 runs (spin-polarised): from 22 s (9 atoms, 225 k-points, 5 steps) to 2.3 min (36 atoms, 42 k-points, 4 steps) on 16 vCPUs (AMD EPYC), summing to 3.6 min.", "Our DFT code, r²SCAN+rVV10 single point with band energies (9 atoms, 432 k-points, bands at 98 k-points, spin-polarised): 34 s on 16 vCPUs (AMD EPYC)."]}}